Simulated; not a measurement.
{"series": "Ions by the loss of OAc from Ir(OAc)ₙ, in the gas", "what_changes": "the number of OAc ligands, n", "about": "These values are gathered from the members' own records, and the series may have further members that aren't given here. A pair of members is compared in the methods that have both. The methods disagree on it if two put it in opposite orders, each by more than any stated margin, and it's otherwise too close to tell if one is within that margin. Signs are counted likewise. A percentage is null where the mean size is within the margin. Agreement between methods doesn't show that they're right.", "quantities": [{"quantity": "the threshold at 0 K of dissociative attachment, with the electron on what is lost, in eV", "methods_and_checks": ["A threshold is the least energy that an electron has to bring for the parts at rest, with no barrier or resonance calculated, and a negative one means that the step gives out energy. Single points in PySCF, in a triple-zeta basis with diffuse functions (quadruple zeta for CCSD(T)), on ωB97X-D3(BJ) structures, with a shared spin–orbit shift and, unless the value is vertical, zero-point energy. A member may never have been made. Each ion has the lowest form that any start reached. Other isomers weren't searched for, and may lie lower. Thresholds of attachment aren't checked against measurements."], "members": [{"member": "e⁻ + Ir(OAc) → Ir + OAc⁻", "note": "The singlet of Ir(OAc) lies too close to its triplet to be sure of its spin.", "ωB97M-V": 0.04, "PBE0-D3(BJ)": -0.1, "r²SCAN-D4": 0.12, "B2GP-PLYP-D3(BJ)": -0.1, "CCSD(T)": -0.06}, {"member": "e⁻ + Ir(OAc)2 → Ir(OAc) + OAc⁻", "note": "The singlet of Ir(OAc) lies too close to its triplet to be sure of its spin.", "ωB97M-V": 1.89, "PBE0-D3(BJ)": 1.95, "r²SCAN-D4": 2.06, "B2GP-PLYP-D3(BJ)": 1.93}, {"member": "e⁻ + Ir(OAc)3 → Ir(OAc)2 + OAc⁻", "ωB97M-V": 0.22, "PBE0-D3(BJ)": 0.24, "r²SCAN-D4": 0.38, "B2GP-PLYP-D3(BJ)": 0.2}], "agreement": {"margin": 0.05, "all methods": {"on_each_member's_sign": {"agree": 2, "disagree": 1}, "on_each_pair's_order": {"agree": 3, "disagree": 0}}, "PBE0-D3(BJ) against ωB97M-V": {"on_each_member's_sign": {"agree": 2, "disagree": 0, "too_close_to_tell": 1}, "on_each_pair's_order": {"agree": 3, "disagree": 0}, "mean_difference": -0.02, "mean_absolute_difference_as_percent_of_the_mean_size": 10.2, "mean_absolute_difference_in_changes_between_members_as_percent_of_their_mean_size": 10.8}, "r²SCAN-D4 against ωB97M-V": {"on_each_member's_sign": {"agree": 2, "disagree": 0, "too_close_to_tell": 1}, "on_each_pair's_order": {"agree": 3, "disagree": 0}, "mean_difference": 0.137, "mean_absolute_difference_as_percent_of_the_mean_size": 19.1, "mean_absolute_difference_in_changes_between_members_as_percent_of_their_mean_size": 4.9}, "B2GP-PLYP-D3(BJ) against ωB97M-V": {"on_each_member's_sign": {"agree": 2, "disagree": 0, "too_close_to_tell": 1}, "on_each_pair's_order": {"agree": 3, "disagree": 0}, "mean_difference": -0.04, "mean_absolute_difference_as_percent_of_the_mean_size": 9.3, "mean_absolute_difference_in_changes_between_members_as_percent_of_their_mean_size": 9.7}}}, {"quantity": "the threshold at 0 K of dissociative ionisation, in eV", "methods_and_checks": ["A threshold is the least energy that an electron has to bring for the parts at rest, with no barrier or resonance calculated, and a negative one means that the step gives out energy. Single points in PySCF, in a triple-zeta basis with diffuse functions (quadruple zeta for CCSD(T)), on ωB97X-D3(BJ) structures, with a shared spin–orbit shift and, unless the value is vertical, zero-point energy. A member may never have been made. Each ion has the lowest form that any start reached. Other isomers weren't searched for, and may lie lower. The check that follows covers only the members that are marked as within it. On 16 measured thresholds of dissociative ionisation (of halomethanes, three hydrides and three carbonyls), ωB97M-V is off by a mean of 0.25 eV (2.1%), which passes the limit of 3% that was set beforehand, as do its trends."], "members": [{"member": "e⁻ + Ir(OAc) → Ir⁺ + OAc + 2 e⁻", "note": "The methods disagree on the spin of Ir⁺: the triplet is lower in ωB97M-V, by up to 0.13 eV. The relaxed Ir⁺ is taken as the quintet in every method. The singlet of Ir(OAc) lies too close to its triplet to be sure of its spin.", "ωB97M-V": 12.13, "PBE0-D3(BJ)": 11.78, "r²SCAN-D4": 11.82, "B2GP-PLYP-D3(BJ)": 11.87, "CCSD(T)": 11.86}, {"member": "e⁻ + Ir(OAc)2 → Ir(OAc)⁺ + OAc + 2 e⁻", "ωB97M-V": 12.73, "PBE0-D3(BJ)": 12.54, "r²SCAN-D4": 12.56, "B2GP-PLYP-D3(BJ)": 12.74}, {"member": "e⁻ + Ir(OAc)3 → Ir(OAc)2⁺ + OAc + 2 e⁻", "ωB97M-V": 11.43, "PBE0-D3(BJ)": 11.11, "r²SCAN-D4": 10.97, "B2GP-PLYP-D3(BJ)": 11.36}], "agreement": {"margin": 0.05, "all methods": {"on_each_member's_sign": {"agree": 3, "disagree": 0}, "on_each_pair's_order": {"agree": 3, "disagree": 0}}, "PBE0-D3(BJ) against ωB97M-V": {"on_each_member's_sign": {"agree": 3, "disagree": 0}, "on_each_pair's_order": {"agree": 3, "disagree": 0}, "mean_difference": -0.287, "mean_absolute_difference_as_percent_of_the_mean_size": 2.4, "mean_absolute_difference_in_changes_between_members_as_percent_of_their_mean_size": 12.3}, "r²SCAN-D4 against ωB97M-V": {"on_each_member's_sign": {"agree": 3, "disagree": 0}, "on_each_pair's_order": {"agree": 3, "disagree": 0}, "mean_difference": -0.313, "mean_absolute_difference_as_percent_of_the_mean_size": 2.6, "mean_absolute_difference_in_changes_between_members_as_percent_of_their_mean_size": 22.3}, "B2GP-PLYP-D3(BJ) against ωB97M-V": {"on_each_member's_sign": {"agree": 3, "disagree": 0}, "on_each_pair's_order": {"agree": 3, "disagree": 0}, "mean_difference": -0.107, "mean_absolute_difference_as_percent_of_the_mean_size": 0.9, "mean_absolute_difference_in_changes_between_members_as_percent_of_their_mean_size": 20.8}}}, {"quantity": "the threshold at 0 K of dissociative attachment, with the electron on what remains, in eV", "methods_and_checks": ["A threshold is the least energy that an electron has to bring for the parts at rest, with no barrier or resonance calculated, and a negative one means that the step gives out energy. Single points in PySCF, in a triple-zeta basis with diffuse functions (quadruple zeta for CCSD(T)), on ωB97X-D3(BJ) structures, with a shared spin–orbit shift and, unless the value is vertical, zero-point energy. A member may never have been made. Each ion has the lowest form that any start reached. Other isomers weren't searched for, and may lie lower. Thresholds of attachment aren't checked against measurements."], "members": [{"member": "e⁻ + Ir(OAc) → Ir⁻ + OAc", "note": "The singlet of Ir(OAc) lies too close to its triplet to be sure of its spin.", "ωB97M-V": 1.88, "PBE0-D3(BJ)": 1.51, "r²SCAN-D4": 1.39, "B2GP-PLYP-D3(BJ)": 1.56, "CCSD(T)": 1.54}, {"member": "e⁻ + Ir(OAc)2 → Ir(OAc)⁻ (rearranged) + OAc", "note": "Ir(OAc)⁻ has 1 stretched or broken Ir–O bond (4.08 Å). So this value isn't comparable with an intact ion's. The methods disagree on the spin of Ir(OAc)⁻: the quartet is lower in r²SCAN-D4 and B2GP-PLYP-D3(BJ), by up to 0.03 eV. The relaxed Ir(OAc)⁻ is taken as the doublet in every method. In the reference determinant of B2GP-PLYP-D3(BJ), Ir(OAc)⁻ is a mixture of spins (⟨S²⟩ is 1.17, against 0.75 for a pure doublet), which makes B2GP-PLYP-D3(BJ) less sure.", "ωB97M-V": 3.37, "PBE0-D3(BJ)": 3.13, "r²SCAN-D4": 3.04, "B2GP-PLYP-D3(BJ)": 3.25}, {"member": "e⁻ + Ir(OAc)3 → Ir(OAc)2⁻ + OAc", "ωB97M-V": 2.29, "PBE0-D3(BJ)": 2.15, "r²SCAN-D4": 2.14, "B2GP-PLYP-D3(BJ)": 2.07}], "agreement": {"margin": 0.05, "all methods": {"on_each_member's_sign": {"agree": 3, "disagree": 0}, "on_each_pair's_order": {"agree": 3, "disagree": 0}}, "PBE0-D3(BJ) against ωB97M-V": {"on_each_member's_sign": {"agree": 3, "disagree": 0}, "on_each_pair's_order": {"agree": 3, "disagree": 0}, "mean_difference": -0.25, "mean_absolute_difference_as_percent_of_the_mean_size": 9.9, "mean_absolute_difference_in_changes_between_members_as_percent_of_their_mean_size": 15.4}, "r²SCAN-D4 against ωB97M-V": {"on_each_member's_sign": {"agree": 3, "disagree": 0}, "on_each_pair's_order": {"agree": 3, "disagree": 0}, "mean_difference": -0.323, "mean_absolute_difference_as_percent_of_the_mean_size": 12.9, "mean_absolute_difference_in_changes_between_members_as_percent_of_their_mean_size": 22.8}, "B2GP-PLYP-D3(BJ) against ωB97M-V": {"on_each_member's_sign": {"agree": 3, "disagree": 0}, "on_each_pair's_order": {"agree": 3, "disagree": 0}, "mean_difference": -0.22, "mean_absolute_difference_as_percent_of_the_mean_size": 8.8, "mean_absolute_difference_in_changes_between_members_as_percent_of_their_mean_size": 13.4}}}]}